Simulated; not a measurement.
{"property": "adsorption energy", "adsorbate": "O", "adsorbate_name": "oxygen atom", "adsorbate_formula": "O", "surface": "TiN(111), with a full layer of F in the places of the next N", "series": ["Adsorption of single atoms on TiN(111), with a full layer of F in the places of the next N, changing the element", "Adsorption of OHx on TiN(111), with a full layer of F in the places of the next N, changing the number of H", "Adsorption of O on TiN(111), changing how the surface is ended"], "definition": "The energy of the slab with one adsorbate, less those of the relaxed clean slab and the free adsorbate, so that a negative one means binding. It has no zero-point, thermal or spin–orbit term.", "method": "Plane-wave PAW DFT, with a dipole correction and Gaussian smearing of 0.2 eV, extrapolated to none. r²SCAN+rVV10 relaxed the slabs at a cutoff of 570 eV with a shifted 2×2 mesh, and their energies are single points with a shifted 3×3 mesh. rev-vdW-DF2, vdW-DF2 and RPBE each relaxed the lowest structure and its references again, with no search of its own (so a looser form may be lower in it) and with the slab scaled to its own lattice, at 510 eV (570 for vdW-DF2). The free adsorbate is in a box, at Γ with 0.01 eV of smearing. The DFT code's cutoffs are the middle of a smooth edge, and its single points have its search for lower electronic states. The slab's runs have no spin, and that with the adsorbate was tested for a magnetic state.", "slab": "The slab was cut from the bulk crystal, with 7 atomic layers, of which 4 are Ti. The lowest 3 are held at the bulk's places. A held layer of O covers its back. Its cell has 48 Ti, 36 N, 12 F and 12 O, and one adsorbate on one side, which is 1.08 per nm².", "search": "The learned potential PET-MAD with D3 and another learned potential proposed poses from 128 starts and 8 further moves. DFT took a few steps in 10 trials, and went on to relax 4. The search didn't look for reactions with the surface or for sites beneath it, which may lie lower. Starts were put in contact, so a barrier may lie between the gas and a structure here.", "known_errors": "This sort of face wasn't checked against measurements. On others r²SCAN+rVV10 mostly bound small adsorbates too strongly, with mean errors of 23% for atoms, radicals and CO on bare metals, 31% for other molecules there and 41% on bare conducting compounds. Against the RPA on its own structures, on Cu, Ru, Mo and TiN, r²SCAN+rVV10 bound molecules more strongly by 0.42 eV on average (44%, in 38 cases), and atoms and radicals by 0.45 eV (12%, in 17). rev-vdW-DF2 did so by 21% and 13%. In 70 random cases, two searches that were at least as thorough as this one differed by over 0.05 eV in five (by up to 1.2 eV, or about 50%), and in a sixth only one of them found a minimum with the molecule whole. So a lower structure is missed in a few per cent or more. In 25 cases, 1.3 to 2 times the area moved the energy by 0.02 eV on average (1%), and 0.19 at most. On ten metallic faces two more held layers moved CO's and O's energies by 0.06 eV on average (2%), and by 0.13 at most.", "notes": ["The full, ordered layer is an idealised ending."], "adsorption_energy_eV": {"r²SCAN+rVV10": -6.18, "rev-vdW-DF2": -5.99, "vdW-DF2": -5.78, "RPBE": -5.3}, "the_same_from_half_of_O2_eV": {"r²SCAN+rVV10": -3.35, "rev-vdW-DF2": -2.9, "vdW-DF2": -3.08, "RPBE": -2.4}, "in_r²SCAN+rVV10": {"geometry": {"about": "A bond here is a distance within 0.4 Å of the sum of two covalent radii, or 0.3 Å with H.", "binding": "It is bonded to 3 Ti of the surface, in a hollow with no atom of the next layer beneath it. Within the slab 5 Ti–F bonds opened and 3 Ti–F bonds formed.", "bonds_to_the_surface": {"adsorbate O to surface Ti (which had 3 F and 3 N among its neighbours)": {"ang": [1.93, 1.98, 1.99], "bond_index_ICOBI": [0.66, 0.57, 0.56]}}, "height_of_its_lowest_O_over_the_outermost_F_ang": -0.18, "largest_move_in_the_slab_but_for_H_ang": {"F": 3.69}, "shortest_distance_to_its_periodic_images_ang": 10.35}, "parts_of_the_energy_eV": {"straining_the_slab": 2.52, "joining_the_two_in_those_shapes": -8.7}, "rVV10's_term_within_the_whole_eV": -0.14, "bader_charges_e": {"net_on_the_adsorbate's_atoms": -1.22, "at_its_closest_bonds_before_and_after": {"surface Ti (which had 3 F and 3 N among its neighbours)": [1.78, 1.77]}}, "work_function_clean_and_covered_eV": [4.33, 4.96], "d_band_centre_of_the_clean_site_from_the_fermi_level_eV": {"Ti": 0.68}, "moments_muB": {"free_adsorbate": 2.0, "clean_slab": 0.0, "slab_with_the_adsorbate": 0.0, "of_which_on_the_adsorbate_by_hirshfeld": 0.0}, "vibrations": {"about": "Harmonic and unscaled. The slab is fixed but for atoms bonded to the adsorbate (unless 6.5 or more times as heavy as their partner), so some modes are partly the slab's. The zero-point change is with all of it fixed. The adsorbed list has only modes with over 12% of their kinetic energy on the adsorbate. Modes against the surface are rough, and those under 100 cm⁻¹ aren't listed.", "adsorbed_per_cm": [588], "change_of_zero_point_energy_on_adsorption_eV": 0.08}, "other_relaxed_structures": [{"binding": "It is bonded to 3 Ti of the surface, in a hollow with no atom of the next layer beneath it. Within the slab 3 Ti–F bonds opened and 1 Ti–F bond formed.", "closest_bonds": ["adsorbate O to surface Ti (which had 3 F and 3 N among its neighbours), 1.95 Å", "adsorbate O to surface Ti (which had 3 F and 3 N among its neighbours), 1.96 Å"], "energy_from_the_same_zero_eV": -6.12}, {"binding": "It is bonded to 3 Ti of the surface, in a hollow with an atom of the next layer beneath it. Within the slab 2 Ti–F bonds opened.", "closest_bonds": ["adsorbate O to surface Ti (which had 3 F and 3 N among its neighbours), 1.88 Å", "adsorbate O to surface Ti (which had 3 F and 3 N among its neighbours), 1.94 Å"], "energy_from_the_same_zero_eV": -5.73}], "structure": {"about": "In Å, from the slab's nearest atom, with z along the outward normal.", "cell_ang": [[10.347, 0.0, 0.0], [-5.174, 8.961, 0.0], [0.0, 0.0, 26.0]], "adsorbate": ["O -0.81 1.39 1.07"], "nearest_atoms_of_the_slab": ["Ti 0.00 0.00 0.00", "Ti -0.01 2.85 0.00", "Ti -2.48 1.42 0.00", "N 0.92 1.40 -1.12", "N -1.68 -0.10 -1.12", "N -1.67 2.88 -1.18", "F -3.40 -0.10 1.19", "F 1.78 2.89 1.18", "F -3.38 2.90 1.21", "F -0.82 4.39 1.21", "F 0.72 -1.25 1.34", "Ti -0.82 1.41 -2.36", "Ti -2.51 4.35 -0.06", "Ti -2.50 -1.62 0.02", "Ti 2.65 1.35 0.02", "F -1.39 -2.22 1.51", "F 2.62 0.09 1.51"]}}, "as_the_other_functionals_relaxed_it": {"rev-vdW-DF2": {"lattice_longer_by_percent": 0.1, "bond_from_its_O_to_Ti_ang": 1.94}, "vdW-DF2": {"lattice_longer_by_percent": 2.5, "bond_from_its_O_to_Ti_ang": 1.97}, "RPBE": {"lattice_longer_by_percent": 1.2, "bond_from_its_O_to_Ti_ang": 1.95}}, "orbital_levels_from_the_vacuum_eV": {"about": "An empty level within 1.2 eV of the vacuum is left out.", "r²SCAN+rVV10": {"free_adsorbate": {"highest_filled": -7.89, "lowest_empty": -5.43}}}, "runs_below": "They are those on the slab with its adsorbate, and any that ran out of memory. The references' had like inputs, and are left out with their warnings. The first steps were stopped after six on purpose, which the DFT code can call a failure.", "run_times": ["relaxations with a learned potential, and not DFT (109 atoms): 8 s on one shared H100.", "search for poses with the learned potential PET-MAD-S 1.6.0 and D3 (109 atoms): 893 s on 16 vCPUs (AMD EPYC).", "r²SCAN+rVV10 first steps from several poses in the DFT code, 3 runs (109 atoms): 307 to 4,265 s each on 8 vCPUs (AMD EPYC).", "r²SCAN+rVV10 relaxation, 2 runs (109 atoms): 83 to 115 s each on 8 vCPUs (AMD EPYC).", "r²SCAN+rVV10 forces at displaced structures, for vibrations, in the DFT code (109 atoms): 1,278 s on 8 vCPUs (AMD EPYC).", "r²SCAN+rVV10 single point (109 atoms): 2,148 s on 16 vCPUs (Intel Xeon).", "r²SCAN+rVV10 single point, 2 runs (109 atoms): 375 to 389 s each on 8 vCPUs (AMD EPYC).", "rev-vdW-DF2 relaxation (109 atoms): 127 s on 8 vCPUs (AMD EPYC).", "rev-vdW-DF2 single point (109 atoms): 145 s on 8 vCPUs (AMD EPYC).", "vdW-DF2 relaxation (109 atoms): 91 s on 8 vCPUs (AMD EPYC).", "vdW-DF2 single point (109 atoms): 93 s on 8 vCPUs (AMD EPYC).", "RPBE relaxation (109 atoms): 82 s on 8 vCPUs (Intel Xeon).", "RPBE single point (109 atoms): 97 s on 8 vCPUs (AMD EPYC)."]}